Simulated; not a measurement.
{"formula": "Cu3N", "space_group": "Pm-3m", "property": "the optical frequencies, with the atoms that move in each", "method": {"name": "lattice dynamics at Γ, starting from the crystal as relaxed in revPBE", "program": "our DFT code", "run_in": "revPBE", "as_run": ["Our DFT code calculated the vibrations at Γ by perturbation theory in revPBE, for the relaxed crystal."], "in_general": "The harmonic frequencies at the zone centre of the primitive cell are calculated in the ground state's own method and magnetic order, for a metal or an insulator. They leave out the longitudinal shift, anharmonicity and the rest of the zone, so they can't show that a crystal is stable. Against 15 or more crystals' measurements, r²SCAN's and HSE06's highest frequency was typically 2 or 3% off, more if soft. Our DFT code gives the force constants, or VASP the forces on displaced atoms, from which our own scripts take them. The scripts impose the crystal's symmetry and the acoustic sum rule, and find the modes."}, "notes": ["Our DFT code calculated the vibrations at Γ by perturbation theory in revPBE, for the relaxed crystal."], "values": {"lowest_optical_vibration_at_Γ_in_cm⁻¹": 87, "highest_vibration_at_Γ_without_the_longitudinal_shift_in_cm⁻¹": 604}, "structure": {"cell": {"a": 3.859}, "sites": [["Cu", "3c", 0, 0.5, 0.5], ["N", "1b", 0.5, 0.5, 0.5]], "relaxed_in": "revPBE", "starting_structure": "a measured one from the Crystallography Open Database"}, "notes_on_the_results": {"notes": ["Optical vibrations at Γ in cm⁻¹, each with the element that has the largest share of its kinetic energy: 87 (×3, 100% Cu), 142 (×3, 89% Cu), 604 (×3, 82% N). In a polar crystal these are the transverse frequencies.", "Each element's frequency in cm⁻¹, if one of its atoms moved in every primitive cell, all in step, with the other atoms held, as a root mean square over sites and directions: Cu 175 and N 549. That leaves out the forces between an atom and its own copies, the nearest 3.9 Å away, so an atom that moved alone could be far faster. The root mean square of all the frequencies at Γ, with the three acoustic ones as zero, is 313 cm⁻¹."]}, "run_times": {"this_calculation": ["Our DFT code, revPBE DFPT Γ-point phonons with their ground state (4 atoms, 500 k-points): 17 s on 4 vCPUs (Intel Xeon)."]}}